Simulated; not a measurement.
{"formula": "Sc5Re2C7", "space_group": "Cmmm", "property": "orbital make-up of the electronic states", "method": {"name": "r²SCAN, with Löwdin's projections of the states", "program": "our DFT code", "known_error": "In our tests on 61 crystals, our DFT code and VASP agreed within 0.05 eV on a centre and 1 point on a share nine times in ten, but another choice of orbitals often changes a share by 10 to 60% of itself, and typically moves a centre by 0.1 eV, or by 0.3 for an early metal's d and 0.7 for a metal's p."}, "notes": ["Our DFT code projects the states on free atoms' orbitals, made orthogonal by Löwdin's method, and our own script averages over energy, so counts and shares are approximate.", "A shell's centre is the mean energy of the middle 80% of its filled states, over all its element's atoms, and its marks are the means around their 10% and 90% points. Its count includes its share of the bonds, so a formally empty shell has one too.", "Energies are from the Fermi level, and states are counted down to −12 eV, or −17 for Sc 3d and C 2p. A shell may have gaps between its marks, so its centre is a mean and needn't be a level. Weight in a distant band can pull a mark far out, and the centre too.", "Densities of states are of both spins, and are converged to about 5%, except beside narrow peaks and in dips. Those at the Fermi level are averaged over about 0.1 eV, so beside a steep edge they take in its tail.", "The rest of the states lies in shells that aren't named, such as most elements' outer s, or in no orbital, as between the atoms. Most metals' empty p shells aren't projected on, so their neighbours' counts and shares take in part of that weight.", "The d shell of Sc is wide enough to take in part of the neighbours' states, so its weight in the filled states and at the Fermi level can be too high.", "These states are calculated without spin–orbit coupling, which would split Re 5d."], "values": {"filled_shells": {"Sc 3d": {"electrons_per_atom": 1.8, "centre_eV": -3.05, "lower_mark_eV": -8.6, "upper_mark_eV": -0.8}, "Re 5d": {"electrons_per_atom": 5.6, "centre_eV": -3.79, "lower_mark_eV": -7.7, "upper_mark_eV": -1.0}, "C 2p": {"electrons_per_atom": 3.3, "centre_eV": -4.42, "lower_mark_eV": -8.1, "upper_mark_eV": -1.9}}, "states_at_the_fermi_level_per_eV_per_atom": 0.18, "mean_states_per_eV_per_atom_in_ranges_from_the_fermi_level": {"−1.5 to 0 eV": 0.33, "−0.3 to 0 eV": 0.19, "0 to 0.3 eV": 0.2, "0 to 1.5 eV": 0.31}, "shares_at_the_fermi_level_percent": {"Sc 3d": 41, "Re 5d": 29, "C 2p": 23, "the rest": 6}, "states_at_the_fermi_level_per_eV_per_atom_of_its_element": {"Sc 3d": 0.21, "Re 5d": 0.37, "C 2p": 0.084}}, "structure": {"cell": {"a": 7.772, "b": 13.658, "c": 3.215}, "sites": [["Sc", "2a", 0, 0, 0], ["Sc", "8q", 0.2105, 0.3717, 0.5], ["Re", "4i", 0, 0.2152, 0], ["C", "2b", 0.5, 0, 0], ["C", "4e", 0.25, 0.25, 0], ["C", "4g", 0.3269, 0, 0], ["C", "4j", 0, 0.1191, 0.5]], "relaxed_in": "r²SCAN", "starting_structure": "a calculated one from the Materials Project"}, "ground_state": {"method": "r²SCAN", "program": "our DFT code", "energy_above_hull_meV_per_atom": 0, "magnetic_order": "none"}, "notes_on_the_results": {"notes": ["Within 1.5 eV of the Fermi level the density of states, per eV and atom and averaged over about 0.1 eV, is highest (0.63) at −1.15 eV. It stays above half of that from −2.12 to −0.83 eV, which reaches beyond those 1.5 eV. Within 1.5 eV of the Fermi level it is lowest (0.16) at −0.60 eV."]}, "run_times": {"this_property": ["Our DFT code, r²SCAN single point with density of states (14 atoms, 396 k-points, 2,000-point k-mesh for the density of states): 31 s on 16 vCPUs (AMD EPYC)."]}}